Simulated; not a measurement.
{"formula": "CrFeB", "space_group": "P-62m", "property": "magnetocrystalline anisotropy and orbital moments", "method": {"name": "r²SCAN with spin–orbit coupling, in the projected form, by second variation, summed by tetrahedra, without the spins' canting", "program": "dft", "known_error": "On 20 ferromagnetic metals in our tests, given their measured structures and orders, it had the measured easy direction for 16 and the anisotropy constant within a factor of two for 10, but another order can reverse its sign. r²SCAN has no unique form for spins that can tilt. On 60 random magnets with small cells, in the DFT code but with smearing, older PAW data and coarser k-meshes, the spin–orbit part in its multicollinear form, which we trust less, differed from the projected form's by a median of 21%, and had the other sign for 6."}, "notes": ["The anisotropy is for 0 K, and includes the dipolar energy. We haven't tested the orbital moments against measurements.", "An element's sites are numbered as they come in the structure.", "The remaining notes are on the crystal's structure and ground state.", "r²SCAN puts the magnetic metals Cr, Fe and Co too low in energy beside many of their compounds, so one that has been made can seem unstable, most of all where that element is among its competing phases.", "A non-collinear magnetic order, of which none was calculated, may be lower.", "r²SCAN can give a metal moments that are too large, or that the real one lacks, and can choose the wrong order."], "caution": "The crystal's structure or ground state is in some doubt; see the notes after the results.", "structure": {"cell": {"a": 5.729, "c": 2.884}, "sites": [["Cr", "3f", 0.4053, 0, 0], ["Fe", "3g", 0.7452, 0, 0.5], ["B", "1a", 0, 0, 0], ["B", "2d", "1/3", "2/3", 0.5]], "relaxed_in": "r²SCAN", "starting_structure": "a calculated one from the Open Quantum Materials Database"}, "values": {"anisotropy_constant_MJ_per_m3": 0.18, "anisotropy_energy_meV_per_magnetic_atom": 0.016, "easy_axis": "c", "hard_axis": "a", "direction_is_clear_of_the_k_point_error": true, "orbital_moments_μB": {"spins along c": {"Cr": -0.001, "Fe": 0.034}, "spins along [120]": {"Cr": 0.004, "Fe": 0.033}}}, "ground_state": {"method": "r²SCAN", "program": "dft", "energy_above_hull_meV_per_atom": 135, "magnetic_order": "antiferromagnetic"}, "notes_on_the_results": {"notes": ["In the calculated order, spins are opposed in 2/3 of the Cr–Fe pairs at 2.42 Å and in none at 2.49 Å. The real crystal's pattern can be another.", "Spin–orbit coupling is added to the collinear state by second variation. In r²SCAN the spin moments within atomic spheres are Cr ±0.93 and ±0.79; Fe ±1.67 and ±1.57; B1 ±0.12; B2 ±0.04 μB. The magnetic atoms are taken to be those of Cr and Fe.", "The easiest direction is c. Spins along [120] cost 0.0156 meV per magnetic atom more, and along a, the hardest, 0.0577. The barrier between the first two is K = 0.183 MJ/m³, to within about 0.003 from the k-points and how they are summed. The order has less symmetry than the crystal, and this is for the domain whose spins are reversed by the shortest step along [110] and kept by that along a.", "In meV per magnetic atom, the energy along [120] less that along c is made of −0.0138 from spin–orbit coupling in second variation with smearing, −0.0006 from removing the smearing and +0.0300 from the dipolar fields between the atoms (without a sample's shape). Half the change in each element's spin–orbit energy is Cr +0.0090, Fe −0.0224, B +0.0000. That splits what two elements cause together equally between them, and would add up to the first part if second order were exact.", "Orbital moments are means over a site's atoms, projected on orthogonalised (Löwdin) atomic orbitals, in second variation, and positive where parallel to the atom's spin.", "The dipolar part is summed over the spin density of the run without spin–orbit coupling. It leaves out each atom's field on itself, taking an atom to be all the points that lie nearest to it. With touching spheres as the atoms, it would be +0.0303 meV per magnetic atom, in place of +0.0300.", "In its projected form, r²SCAN sees the spin density only along the direction that is being tested, so a tilt of the spins away from that direction has no exchange field. Symmetry lets the spins cant when they lie along some of these directions. The projected form leaves out the energy of that canting, which can exceed the whole anisotropy, and reverse its sign.", "The finest k-mesh has 2,048 points. The directions' energies are summed on it by tetrahedra, which have no smearing but converge more slowly with the k-mesh. The density, the spin and orbital moments and the elements' shares have a Gaussian smearing of 0.1 eV. The PAW data and the cutoff, of 561 eV, are the defaults of the DFT code.", "The remaining notes are on the crystal's structure and ground state.", "Another structure of this formula, one from OQMD in space group Ima2, lies 21 meV per atom below the crystal.", "In its magnetic order, a distortion shifts atoms by up to 0.02 Å, which is averaged out in the structure that is given."]}, "run_times": {"this_property": ["r²SCAN single point (18 atoms, 256 k-points, spin-polarised): 53 s on 8 vCPUs (Intel Xeon).", "NumPy and SciPy, dipolar sum over the spin density: 10 s on 8 vCPUs (Intel Xeon).", "r²SCAN single point with force-theorem magnetic anisotropy, continued from the converged state, 2 runs (18 atoms, 256 k-points, spin-polarised): 3.8 min and 15 min (2,048-point k-mesh for the non-self-consistent bands) on 8 vCPUs (Intel Xeon).", "Together these used 2.7 vCPU-hours."]}}